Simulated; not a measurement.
{"formula": "AgBiSeS", "space_group": "P6_3mc", "property": "Seebeck coefficient against doping and temperature", "of": {"carriers": "electrons"}, "method": {"name": "Boltzmann equation at a constant relaxation time, on HSE06's bands with spin–orbit coupling, as our own script fitted them to its levels and r²SCAN's", "program": "The DFT code and BoltzTraP2 26.3.1", "known_error": "In our tests on 16 doped crystals with gaps under 1 eV in r²SCAN, it missed 66 measured coefficients by 20 μV/K in the median, and nine in ten by under 70. Our checks add no k-points between the lines that a note describes, so a value can occasionally be off by several times what they show, above all where many bands cross near an edge, as in a supercell."}, "notes": ["Each mass is that of one parabolic band with as many electrons and the same conductivity or Seebeck coefficient. Those are of the electrons alone, and count the undoped crystal's own among them.", "While one sign of carrier conducts, the coefficient depends on how the relaxation time changes with energy, and not on its length. The second set of values has scattering in proportion to the density of states, which in doped crystals missed measurements by more, nearly always falling short, and sometimes had the wrong sign.", "The highest power factor is sought among the dopings of 10¹⁷ to 10²¹ per cm³ that give the coefficient the carriers' own sign, and leave the Fermi level within 0.5 eV of the gap.", "Doping only moves the Fermi level in the static crystal's bands, which is crude at 10²¹ per cm³. Phonon drag and polarons are left out, and whether the crystal can be so doped or so heated isn't calculated.", "The remaining notes are on the crystal's structure and ground state.", "r²SCAN+rVV10 puts Cu's and Ag's filled d levels too high, so such a compound's gap is typically 0.6 to 1.1 eV too narrow, and can close.", "With spin–orbit coupling a gap in r²SCAN+rVV10 is usually too narrow, so it needn't be nearer the real one than the gap without."], "caution": "Some of these results are doubtful; see the notes after them.", "values": {"net_doping_per_cm3": [1e+18, 1e+19, 1e+20, 1e+21], "seebeck_coefficient_microvolt_per_K": {"300 K": [-346, -163, -60, null], "600 K": [-448, -257, -106, null], "900 K": [-399, -317, -149, null]}, "seebeck_coefficient_with_scattering_by_density_of_states_microvolt_per_K": {"300 K": [-292, -110, -22, null], "600 K": [-377, -185, -46, null], "900 K": [-399, -240, -75, null]}, "seebeck_coefficient_by_axis_microvolt_per_K": {"a": {"300 K": [-347, -164, -60, null], "600 K": [-449, -258, -106, null], "900 K": [-413, -317, -147, null]}, "c": {"300 K": [-321, -133, null, null], "600 K": [-412, -224, null, null], "900 K": [null, -318, -215, null]}}, "conductivity_over_relaxation_time_1e18_per_ohm_m_s": {"300 K": [0.13, 1.3, 9.4, null], "600 K": [0.11, 1.1, 8.7, null], "900 K": [0.15, 0.94, 7.8, null]}, "conductivity_over_relaxation_time_by_axis_1e18_per_ohm_m_s": {"a": {"300 K": [0.19, 1.9, 14, null], "600 K": [0.17, 1.6, 13, null], "900 K": [0.22, 1.4, 11, null]}, "c": {"300 K": [0.016, 0.14, null, null], "600 K": [0.01, 0.093, null, null], "900 K": [0.017, 0.076, 0.6, null]}}, "undoped_seebeck_coefficient_microvolt_per_K": {"600 K": -489, "900 K": -304}, "undoped_seebeck_coefficient_with_scattering_by_density_of_states_microvolt_per_K": {"600 K": -680, "900 K": -443}, "undoped_seebeck_coefficient_by_axis_microvolt_per_K": {"a": {"600 K": -540, "900 K": -341}, "c": {"600 K": 302, "900 K": 285}}, "undoped_conductivity_over_relaxation_time_1e18_per_ohm_m_s": {"600 K": 0.0036, "900 K": 0.096}, "undoped_conductivity_over_relaxation_time_by_axis_1e18_per_ohm_m_s": {"a": {"600 K": 0.0051, "900 K": 0.14}, "c": {"600 K": 0.00065, "900 K": 0.017}}, "undoped_carriers_of_each_sign_per_cm3": {"600 K": 2.7e+16, "900 K": 8.4e+17}, "fermi_level_above_the_conduction_band_bottom_eV": {"300 K": [-0.04, 0.04, 0.19, null], "600 K": [-0.14, -0.01, 0.17, null], "900 K": [-0.24, -0.08, 0.14, null]}, "conductivity_mass_in_electron_masses": {"300 K": [0.21, 0.22, 0.3, null], "600 K": [0.25, 0.26, 0.32, null], "900 K": [0.3, 0.3, 0.36, null]}, "seebeck_mass_in_electron_masses": {"300 K": [0.32, 0.32, 0.44, null], "600 K": [0.35, 0.36, 0.42, null], "900 K": [0.39, 0.4, 0.43, null]}, "highest_power_factor_over_relaxation_time_1e10_W_per_m_K2_s": {"300 K": 3.5, "600 K": 10, "900 K": 17}, "doping_at_that_power_factor_per_cm3": {"300 K": 2e+19, "600 K": 6e+19, "900 K": 1e+20}, "seebeck_coefficient_at_that_power_factor_microvolt_per_K": {"300 K": -135, "600 K": -135, "900 K": -146}, "gap_of_these_bands_eV": 0.85}, "structure": {"cell": {"a": 4.143, "c": 13.876}, "sites": [["Ag", "2a", 0, 0, 0], ["Bi", "2b", "1/3", "2/3", 0.2227], ["Se", "2b", "1/3", "2/3", 0.5909], ["S", "2a", 0, 0, 0.3233]], "relaxed_in": "r²SCAN+rVV10", "starting_structure": "a calculated one from the Alexandria database"}, "ground_state": {"method": "r²SCAN+rVV10", "program": "dft", "energy_above_hull_meV_per_atom": 24, "magnetic_order": "none"}, "notes_on_the_results": {"notes": ["The bands are r²SCAN's, corrected by a fit to HSE06's own levels at 38 k-points. Near the edges the fit misses a point that is left out of it by about 4 meV, on average.", "The bands have a gap of 0.85 eV, against a gap of 0.59 eV in r²SCAN with spin–orbit coupling. HSE06 was made self-consistent on a thin k-mesh, which can widen a narrow gap by about 0.05 eV.", "The sums count the calculated bands' states within 1.2 eV of the band edges, with BoltzTraP2's limit on the Fermi function's argument (fd._FD_XMAX) set to 60. For the second set, our script finds the mean squared velocity at each energy in bins of 0.005 meV, on up to eight randomly shifted k-meshes.", "BoltzTraP2 interpolated the bands from 266 k-points that symmetry leaves distinct, and misses further points near the edges by about 4 meV. The crystal's lattice planes lie up to 13.9 Å apart, so each k-point near a band edge was put on a line of 12 across the zone, at right angles to those planes. As a check, the sums were repeated with lines of half as many, and with a Fourier series that is smoother from one line to the next, each time with other random shifts. That changes the given tables of Seebeck coefficients and conductivities by 5% or less, with a coefficient's size taken as at least 86 μV/K and at most 500. Any that it changes by over 5%, or doesn't give, is null, as is an axis's coefficient wherever its conductivity is. So is any mass or power factor that rests on one, or itself changes by over 10%, or whose best doping isn't settled.", "The undoped crystal's own electrons and holes change the coefficient by 10 μV/K or more up to 10¹⁸ per cm³ at 900 K, and the second set's often at heavier doping and lower temperature too. Those values hang on the gap, and on giving electrons and holes the same relaxation time.", "The undoped values hang on the gap, and the coefficient above all on the assumption that electrons and holes have the same relaxation time. At 600 K they hold only for a perfect crystal, since a real one's defects can outnumber so few carriers. At 300 K so few carriers cross the gap that they aren't given.", "A Seebeck coefficient is also null where the Fermi level would lie over 0.5 eV beyond the gap, which wasn't calculated.", "The values without an axis are for grains of all orientations side by side. It can conduct under 5% as well along c as it does at best, so the coefficient there is of little use, and a few carriers of the other sign can set it."]}, "run_times": {"this_property": ["r²SCAN single point, 2 runs (8 atoms): 13 s (72 k-points) and 13 s (243 k-points) on 4 vCPUs (AMD EPYC).", "r²SCAN single point with band energies, 4 runs (8 atoms, 72 k-points): from 10 s (bands at 8 k-points) to 19 s (bands at 47 k-points) on 4 vCPUs (AMD EPYC), summing to 54 s.", "r²SCAN+SOC single point with band energies, 3 runs (8 atoms, 72 k-points): from 14 s (bands at 24 k-points) to 38 s (bands at 106 k-points) on 16 vCPUs, summing to 71 s.", "r²SCAN+SOC single point with band energies, 3 runs (8 atoms, 72 k-points): from 15 s (bands at 9 k-points) to 41 s (bands at 12 k-points) on 4 vCPUs, summing to 72 s.", "Gaussian-process model of a hybrid's correction to the bands, 3 runs: 1 to 2 s each on 4 vCPUs (AMD EPYC), summing to 4 s.", "HSE06+SOC single point with band energies, 2 runs (8 atoms, 32 k-points, light settings): 2.5 min (bands at 12 k-points) and 3.6 min (bands at 18 k-points) on 16 vCPUs (AMD EPYC).", "r²SCAN+SOC single point with band energies, 2 runs (8 atoms, 72 k-points): 42 s (bands at 66 k-points) and 46 s (bands at 65 k-points) on 16 vCPUs (Intel Xeon).", "BoltzTraP2, band interpolation and Boltzmann transport, 3 runs (8 atoms, 16 bands): from 12 s to 23 s (both of those: 266 irreducible k-points) on 4 vCPUs (AMD EPYC), summing to 49 s.", "Together these used 2.6 vCPU-hours."]}}